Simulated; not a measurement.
{"formula": "ScNiPtZn", "space_group": "I-4m2", "property": "orbital make-up of the electronic states", "method": {"name": "r²SCAN, with Löwdin's projections of the states", "program": "our DFT code", "known_error": "In our tests on 61 crystals, our DFT code and VASP agreed within 0.05 eV on a centre and 1 point on a share nine times in ten, but another choice of orbitals often changes a share by 10 to 60% of itself, and typically moves a centre by 0.1 eV, or by 0.3 for an early metal's d and 0.7 for a metal's p."}, "notes": ["Our DFT code projects the states on free atoms' orbitals, made orthogonal by Löwdin's method, and our own script averages over energy, so counts and shares are approximate.", "A shell's centre is the mean energy of the middle 80% of its filled states, over all its element's atoms, and its marks are the means around their 10% and 90% points. Its count includes its share of the bonds, so a formally empty shell has one too.", "In our tests against measurement (in arXiv:1505.05245 and arXiv:2007.11150), r²SCAN put the d states of Zn and Cd 1.6 to 3.2 eV too high.", "Energies are from the Fermi level, and states are counted down to −12 eV, or −17 for Sc 3d and Zn 3d. A shell may have gaps between its marks, so its centre is a mean and needn't be a level. Weight in a distant band can pull a mark far out, and the centre too.", "Densities of states are of both spins, and are converged to about 5%, except beside narrow peaks and in dips. Those at the Fermi level are averaged over about 0.1 eV, so beside a steep edge they take in its tail.", "The rest of the states lies in shells that aren't named, such as most elements' outer s, or in no orbital, as between the atoms. Most metals' empty p shells aren't projected on, so their neighbours' counts and shares take in part of that weight.", "The d shell of Sc is wide enough to take in part of the neighbours' states, so its weight in the filled states and at the Fermi level can be too high.", "These states are calculated without spin–orbit coupling, which would split Pt 5d."], "values": {"filled_shells": {"Sc 3d": {"electrons_per_atom": 2.1, "centre_eV": -2.81, "lower_mark_eV": -5.9, "upper_mark_eV": -0.5}, "Ni 3d": {"electrons_per_atom": 8.9, "centre_eV": -1.83, "lower_mark_eV": -3.2, "upper_mark_eV": -1.3}, "Pt 5d": {"electrons_per_atom": 9.1, "centre_eV": -3.92, "lower_mark_eV": -5.4, "upper_mark_eV": -2.2}, "Zn 3d": {"electrons_per_atom": 10.0, "centre_eV": -7.51, "lower_mark_eV": -7.7, "upper_mark_eV": -7.0}}, "states_at_the_fermi_level_per_eV_per_atom": 0.33, "mean_states_per_eV_per_atom_in_ranges_from_the_fermi_level": {"−1.5 to 0 eV": 0.57, "−0.3 to 0 eV": 0.31, "0 to 0.3 eV": 0.45, "0 to 1.5 eV": 0.52}, "shares_at_the_fermi_level_percent": {"Sc 3d": 39, "Ni 3d": 17, "Pt 5d": 7, "Zn 3d": 1, "the rest": 36}, "states_at_the_fermi_level_per_eV_per_atom_of_its_element": {"Sc 3d": 0.51, "Ni 3d": 0.23, "Pt 5d": 0.096, "Zn 3d": 0.009}}, "structure": {"cell": {"a": 4.012, "c": 7.256}, "sites": [["Sc", "2a", 0, 0, 0], ["Ni", "2c", 0, 0.5, 0.25], ["Pt", "2d", 0, 0.5, 0.75], ["Zn", "2b", 0, 0, 0.5]], "relaxed_in": "r²SCAN", "starting_structure": "a calculated one from the Alexandria database"}, "ground_state": {"method": "r²SCAN", "program": "our DFT code", "energy_above_hull_meV_per_atom": 52, "magnetic_order": "none"}, "notes_on_the_results": {"notes": ["Within 1.5 eV of the Fermi level the density of states, per eV and atom and averaged over about 0.1 eV, is highest (2.19) at the lower end of that range. Within 1.5 eV of the Fermi level it is lowest (0.30) at −0.30 eV."]}, "run_times": {"this_property": ["Our DFT code, r²SCAN single point with density of states (4 atoms, 10×10×10 k-mesh, 19×19×19 k-mesh for the density of states): 56 s on 4 vCPUs (AMD EPYC)."]}}